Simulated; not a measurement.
{"series": "infrared bands: dissociative adsorption, as the reaction changes (crystal: Si; face: (001)-2×1; cover of the other sites: none; at the two atoms of one dimer (bare Si and bare Ge))", "what_changes": "the reaction", "about": "These values are gathered from the members' own records, and the series may have further members that aren't given here. A pair of members is compared in the methods that have both. The methods disagree on it if two put it in opposite orders, each by more than any stated margin, and it's otherwise too close to tell if one is within that margin. Signs are counted likewise. A percentage is null where the mean size is within the margin. Agreement between methods doesn't show that they're right.", "quantities": [{"quantity": "the harmonic wavenumber of the mean M–H stretch of MH₂, after the step, in cm⁻¹", "methods_and_checks": ["Plane-wave PAW DFT on slabs in VASP 6.6.1, with each method's force constants at its own minimum, for the atoms around the named group alone. In the quantity's name, M stands for an added group's central atom, A for one of the face's own atoms other than C, N, O or a chalcogen, and Hal for a halogen. A mean is over r²SCAN+rVV10's modes of that motion, by our code's assignment, whatever their phase or intensity, so neither it nor a highest mode need be where a member's band peaks. The other methods' modes are matched to those. Anharmonicity, which these values lack, lowers a stretch of H by about 4%, or more if it's hydrogen-bonded. Against 31 measured bands of groups on semiconductors, r²SCAN+rVV10's wavenumbers (with anharmonicity for stretches of H, and otherwise harmonic) are a median 0.6% off, or 12 cm⁻¹, with 12 too high. 30 are within 6%, and the worst is 7% off. Of 23 differences of 20 cm⁻¹ or more between like bands, 23 have the right sign, and their median error is 30%. That passed our marks, which were a median of 2.5%, nine in ten within 6%, four signs in five, and differences to 50%."], "members": [{"member": "AsH₃(g) → AsH₂* + H*", "note": "Here it's the mean As–H stretch of AsH₂ on Si.", "r²SCAN+rVV10": 2129.0, "rev-vdW-DF2": 2032.0, "PBEsol": 2043.0}, {"member": "Ge₂H₆(g) → Ge₂H₅* + H*", "note": "Here it mixes the Ge–H stretch of GeH₂ on Ge (50%) and the Ge–H stretch of GeH₂ on two Ge (50%).", "r²SCAN+rVV10": 2113.0, "rev-vdW-DF2": 2018.0, "PBEsol": 2031.0}, {"member": "PH₃(g) → PH₂* + H*", "note": "Here it's the mean P–H stretch of PH₂ on Si.", "r²SCAN+rVV10": 2345.0, "rev-vdW-DF2": 2249.0, "PBEsol": 2262.0}, {"member": "SiH₃CH₃(g) → SiH₂CH₃* + H*", "note": "Here it's the mean Si–H stretch of SiH₂ on C and Ge.", "r²SCAN+rVV10": 2192.0, "rev-vdW-DF2": 2118.0, "PBEsol": 2130.0}, {"member": "SiH₃Cl(g) → SiH₂Cl* + H*", "note": "Here it's the mean Si–H stretch of SiH₂ on Cl and Ge.", "r²SCAN+rVV10": 2214.0, "rev-vdW-DF2": 2137.0, "PBEsol": 2153.0}, {"member": "Si₂H₆(g) → Si₂H₅* + H*", "note": "Here it mixes the Si–H stretch of SiH₂ on Si (50%) and the Si–H stretch of SiH₂ on Ge and Si (50%).", "r²SCAN+rVV10": 2199.0, "rev-vdW-DF2": 2127.0, "PBEsol": 2122.0}], "agreement": {"margin": 10.0, "all methods": {"on_each_member's_sign": {"agree": 6, "disagree": 0}, "on_each_pair's_order": {"agree": 13, "disagree": 0, "too_close_to_tell": 2}}, "rev-vdW-DF2 against r²SCAN+rVV10": {"on_each_member's_sign": {"agree": 6, "disagree": 0}, "on_each_pair's_order": {"agree": 13, "disagree": 0, "too_close_to_tell": 2}, "mean_difference": -85.2, "mean_absolute_difference_as_percent_of_the_mean_size": 3.9, "mean_absolute_difference_in_changes_between_members_as_percent_of_their_mean_size": 14.7}, "PBEsol against r²SCAN+rVV10": {"on_each_member's_sign": {"agree": 6, "disagree": 0}, "on_each_pair's_order": {"agree": 14, "disagree": 0, "too_close_to_tell": 1}, "mean_difference": -75.2, "mean_absolute_difference_as_percent_of_the_mean_size": 3.4, "mean_absolute_difference_in_changes_between_members_as_percent_of_their_mean_size": 13.6}}}, {"quantity": "the harmonic wavenumber of the mean A–H stretch of AH, after the step, in cm⁻¹", "methods_and_checks": ["Plane-wave PAW DFT on slabs in VASP 6.6.1, with each method's force constants at its own minimum, for the atoms around the named group alone. In the quantity's name, M stands for an added group's central atom, A for one of the face's own atoms other than C, N, O or a chalcogen, and Hal for a halogen. A mean is over r²SCAN+rVV10's modes of that motion, by our code's assignment, whatever their phase or intensity, so neither it nor a highest mode need be where a member's band peaks. The other methods' modes are matched to those. Anharmonicity, which these values lack, lowers a stretch of H by about 4%, or more if it's hydrogen-bonded. Against 31 measured bands of groups on semiconductors, r²SCAN+rVV10's wavenumbers (with anharmonicity for stretches of H, and otherwise harmonic) are a median 0.6% off, or 12 cm⁻¹, with 12 too high. 30 are within 6%, and the worst is 7% off. Of 23 differences of 20 cm⁻¹ or more between like bands, 23 have the right sign, and their median error is 30%. That passed our marks, which were a median of 2.5%, nine in ten within 6%, four signs in five, and differences to 50%."], "members": [{"member": "AsH₃(g) → AsH₂* + H*", "note": "Here it's the mean Ge–H stretch of GeH on three Si.", "r²SCAN+rVV10": 2081.0, "rev-vdW-DF2": 1984.0, "PBEsol": 2014.0}, {"member": "Ge₂H₆(g) → Ge₂H₅* + H*", "note": "Here it's the mean Si–H stretch of SiH on Ge and two Si.", "r²SCAN+rVV10": 2155.0, "rev-vdW-DF2": 2076.0, "PBEsol": 2086.0}, {"member": "H₂O(g) → OH* + H*", "note": "Here it's the mean Ge–H stretch of GeH on three Si.", "r²SCAN+rVV10": 2079.0, "rev-vdW-DF2": 1985.0, "PBEsol": 2012.0}, {"member": "PH₃(g) → PH₂* + H*", "note": "Here it's the mean Ge–H stretch of GeH on three Si.", "r²SCAN+rVV10": 2082.0, "rev-vdW-DF2": 1985.0, "PBEsol": 2016.0}, {"member": "SiHCl₃(g) → SiCl₃* + H*", "note": "Here it's the mean Si–H stretch of SiH on Ge and two Si.", "r²SCAN+rVV10": 2170.0, "rev-vdW-DF2": 2089.0, "PBEsol": 2098.0}, {"member": "SiH₂Cl₂(g) → SiHCl₂* + H*", "note": "Here it's the mean Si–H stretch of SiH on Ge and two Si.", "r²SCAN+rVV10": 2165.0, "rev-vdW-DF2": 2085.0, "PBEsol": 2096.0}, {"member": "SiH₃CH₃(g) → SiH₂CH₃* + H*", "note": "Here it's the mean Si–H stretch of SiH on Ge and two Si.", "r²SCAN+rVV10": 2159.0, "rev-vdW-DF2": 2076.0, "PBEsol": 2089.0}, {"member": "SiH₃Cl(g) → SiH₂Cl* + H*", "note": "Here it's the mean Si–H stretch of SiH on Ge and two Si.", "r²SCAN+rVV10": 2163.0, "rev-vdW-DF2": 2080.0, "PBEsol": 2094.0}, {"member": "Si₂H₆(g) → Si₂H₅* + H*", "note": "Here it's the mean Si–H stretch of SiH on Ge and two Si.", "r²SCAN+rVV10": 2156.0, "rev-vdW-DF2": 2076.0, "PBEsol": 2089.0}], "agreement": {"margin": 10.0, "all methods": {"on_each_member's_sign": {"agree": 9, "disagree": 0}, "on_each_pair's_order": {"agree": 19, "disagree": 0, "too_close_to_tell": 17}}, "rev-vdW-DF2 against r²SCAN+rVV10": {"on_each_member's_sign": {"agree": 9, "disagree": 0}, "on_each_pair's_order": {"agree": 21, "disagree": 0, "too_close_to_tell": 15}, "mean_difference": -86.0, "mean_absolute_difference_as_percent_of_the_mean_size": 4.0, "mean_absolute_difference_in_changes_between_members_as_percent_of_their_mean_size": 19.6}, "PBEsol against r²SCAN+rVV10": {"on_each_member's_sign": {"agree": 9, "disagree": 0}, "on_each_pair's_order": {"agree": 19, "disagree": 0, "too_close_to_tell": 17}, "mean_difference": -68.4, "mean_absolute_difference_as_percent_of_the_mean_size": 3.2, "mean_absolute_difference_in_changes_between_members_as_percent_of_their_mean_size": 5.0}}}, {"quantity": "the harmonic wavenumber of the mean scissor of MH₂, after the step, in cm⁻¹", "methods_and_checks": ["Plane-wave PAW DFT on slabs in VASP 6.6.1, with each method's force constants at its own minimum, for the atoms around the named group alone. In the quantity's name, M stands for an added group's central atom, A for one of the face's own atoms other than C, N, O or a chalcogen, and Hal for a halogen. A mean is over r²SCAN+rVV10's modes of that motion, by our code's assignment, whatever their phase or intensity, so neither it nor a highest mode need be where a member's band peaks. The other methods' modes are matched to those. Anharmonicity, which these values lack, lowers a stretch of H by about 4%, or more if it's hydrogen-bonded. Against 31 measured bands of groups on semiconductors, r²SCAN+rVV10's wavenumbers (with anharmonicity for stretches of H, and otherwise harmonic) are a median 0.6% off, or 12 cm⁻¹, with 12 too high. 30 are within 6%, and the worst is 7% off. Of 23 differences of 20 cm⁻¹ or more between like bands, 23 have the right sign, and their median error is 30%. That passed our marks, which were a median of 2.5%, nine in ten within 6%, four signs in five, and differences to 50%."], "members": [{"member": "AsH₃(g) → AsH₂* + H*", "note": "Here it's the mean scissor of AsH₂ on Si.", "r²SCAN+rVV10": 969.0, "rev-vdW-DF2": 938.0, "PBEsol": 925.0}, {"member": "Ge₂H₆(g) → Ge₂H₅* + H*", "note": "Here it mixes the scissor of GeH₂ on two Ge (51%) and the scissor of GeH₂ on Ge (49%).", "r²SCAN+rVV10": 840.0, "rev-vdW-DF2": 810.0, "PBEsol": 805.0}, {"member": "PH₃(g) → PH₂* + H*", "note": "Here it's the mean scissor of PH₂ on Si.", "r²SCAN+rVV10": 1072.0, "rev-vdW-DF2": 1043.0, "PBEsol": 1023.0}, {"member": "SiH₃CH₃(g) → SiH₂CH₃* + H*", "note": "Here it's the mean scissor of SiH₂ on C and Ge.", "r²SCAN+rVV10": 936.0, "rev-vdW-DF2": 903.0, "PBEsol": 888.0}, {"member": "SiH₃Cl(g) → SiH₂Cl* + H*", "note": "Here it's the mean scissor of SiH₂ on Cl and Ge.", "r²SCAN+rVV10": 927.0, "rev-vdW-DF2": 894.0, "PBEsol": 878.0}, {"member": "Si₂H₆(g) → Si₂H₅* + H*", "note": "Here it mixes the scissor of SiH₂ on Ge and Si (51%) and the scissor of SiH₂ on Si (49%).", "r²SCAN+rVV10": 904.0, "rev-vdW-DF2": 873.0, "PBEsol": 852.0}], "agreement": {"margin": 10.0, "all methods": {"on_each_member's_sign": {"agree": 6, "disagree": 0}, "on_each_pair's_order": {"agree": 14, "disagree": 0, "too_close_to_tell": 1}}, "rev-vdW-DF2 against r²SCAN+rVV10": {"on_each_member's_sign": {"agree": 6, "disagree": 0}, "on_each_pair's_order": {"agree": 14, "disagree": 0, "too_close_to_tell": 1}, "mean_difference": -31.2, "mean_absolute_difference_as_percent_of_the_mean_size": 3.3, "mean_absolute_difference_in_changes_between_members_as_percent_of_their_mean_size": 2.1}, "PBEsol against r²SCAN+rVV10": {"on_each_member's_sign": {"agree": 6, "disagree": 0}, "on_each_pair's_order": {"agree": 14, "disagree": 0, "too_close_to_tell": 1}, "mean_difference": -46.2, "mean_absolute_difference_as_percent_of_the_mean_size": 4.9, "mean_absolute_difference_in_changes_between_members_as_percent_of_their_mean_size": 7.4}}}, {"quantity": "the harmonic wavenumber of the highest heavy-atom stretch of MH₂, after the step, in cm⁻¹", "methods_and_checks": ["Plane-wave PAW DFT on slabs in VASP 6.6.1, with each method's force constants at its own minimum, for the atoms around the named group alone. In the quantity's name, M stands for an added group's central atom, A for one of the face's own atoms other than C, N, O or a chalcogen, and Hal for a halogen. A mean is over r²SCAN+rVV10's modes of that motion, by our code's assignment, whatever their phase or intensity, so neither it nor a highest mode need be where a member's band peaks. The other methods' modes are matched to those. Anharmonicity, which these values lack, lowers a stretch of H by about 4%, or more if it's hydrogen-bonded. Against 31 measured bands of groups on semiconductors, r²SCAN+rVV10's wavenumbers (with anharmonicity for stretches of H, and otherwise harmonic) are a median 0.6% off, or 12 cm⁻¹, with 12 too high. 30 are within 6%, and the worst is 7% off. Of 23 differences of 20 cm⁻¹ or more between like bands, 23 have the right sign, and their median error is 30%. That passed our marks, which were a median of 2.5%, nine in ten within 6%, four signs in five, and differences to 50%."], "members": [{"member": "AsH₃(g) → AsH₂* + H*", "note": "Here it's the highest heavy-atom stretch of AsH₂ on Si.", "r²SCAN+rVV10": 405.0, "rev-vdW-DF2": 388.0, "PBEsol": 393.0}, {"member": "PH₃(g) → PH₂* + H*", "note": "Here it's the highest heavy-atom stretch of PH₂ on Si.", "r²SCAN+rVV10": 465.0, "rev-vdW-DF2": 447.0, "PBEsol": 453.0}, {"member": "Si₂H₆(g) → Si₂H₅* + H*", "note": "Here it's the highest heavy-atom stretch of SiH₂ on Si.", "r²SCAN+rVV10": 424.0, "rev-vdW-DF2": 410.0, "PBEsol": 416.0}], "agreement": {"margin": 10.0, "all methods": {"on_each_member's_sign": {"agree": 3, "disagree": 0}, "on_each_pair's_order": {"agree": 3, "disagree": 0}}, "rev-vdW-DF2 against r²SCAN+rVV10": {"on_each_member's_sign": {"agree": 3, "disagree": 0}, "on_each_pair's_order": {"agree": 3, "disagree": 0}, "mean_difference": -16.3, "mean_absolute_difference_as_percent_of_the_mean_size": 3.8, "mean_absolute_difference_in_changes_between_members_as_percent_of_their_mean_size": 6.7}, "PBEsol against r²SCAN+rVV10": {"on_each_member's_sign": {"agree": 3, "disagree": 0}, "on_each_pair's_order": {"agree": 3, "disagree": 0}, "mean_difference": -10.7, "mean_absolute_difference_as_percent_of_the_mean_size": 2.5, "mean_absolute_difference_in_changes_between_members_as_percent_of_their_mean_size": 6.7}}}, {"quantity": "the harmonic wavenumber of the highest heavy-atom stretch of Hal on M, after the step, in cm⁻¹", "methods_and_checks": ["Plane-wave PAW DFT on slabs in VASP 6.6.1, with each method's force constants at its own minimum, for the atoms around the named group alone. In the quantity's name, M stands for an added group's central atom, A for one of the face's own atoms other than C, N, O or a chalcogen, and Hal for a halogen. A mean is over r²SCAN+rVV10's modes of that motion, by our code's assignment, whatever their phase or intensity, so neither it nor a highest mode need be where a member's band peaks. The other methods' modes are matched to those. Anharmonicity, which these values lack, lowers a stretch of H by about 4%, or more if it's hydrogen-bonded. Against 31 measured bands of groups on semiconductors, r²SCAN+rVV10's wavenumbers (with anharmonicity for stretches of H, and otherwise harmonic) are a median 0.6% off, or 12 cm⁻¹, with 12 too high. 30 are within 6%, and the worst is 7% off. Of 23 differences of 20 cm⁻¹ or more between like bands, 23 have the right sign, and their median error is 30%. That passed our marks, which were a median of 2.5%, nine in ten within 6%, four signs in five, and differences to 50%."], "members": [{"member": "SiHCl₃(g) → SiCl₃* + H*", "note": "Here it's the highest heavy-atom stretch of Cl on Si.", "r²SCAN+rVV10": 582.0, "rev-vdW-DF2": 555.0, "PBEsol": 570.0}, {"member": "SiH₂Cl₂(g) → SiHCl₂* + H*", "note": "Here it's the highest heavy-atom stretch of Cl on Si.", "r²SCAN+rVV10": 569.0, "rev-vdW-DF2": 543.0, "PBEsol": 560.0}, {"member": "SiH₃Cl(g) → SiH₂Cl* + H*", "note": "Here it's the highest heavy-atom stretch of Cl on Si.", "r²SCAN+rVV10": 522.0, "rev-vdW-DF2": 495.0, "PBEsol": 510.0}], "agreement": {"margin": 10.0, "all methods": {"on_each_member's_sign": {"agree": 3, "disagree": 0}, "on_each_pair's_order": {"agree": 2, "disagree": 0, "too_close_to_tell": 1}}, "rev-vdW-DF2 against r²SCAN+rVV10": {"on_each_member's_sign": {"agree": 3, "disagree": 0}, "on_each_pair's_order": {"agree": 3, "disagree": 0}, "mean_difference": -26.7, "mean_absolute_difference_as_percent_of_the_mean_size": 4.8, "mean_absolute_difference_in_changes_between_members_as_percent_of_their_mean_size": 1.7}, "PBEsol against r²SCAN+rVV10": {"on_each_member's_sign": {"agree": 3, "disagree": 0}, "on_each_pair's_order": {"agree": 2, "disagree": 0, "too_close_to_tell": 1}, "mean_difference": -11.0, "mean_absolute_difference_as_percent_of_the_mean_size": 2.0, "mean_absolute_difference_in_changes_between_members_as_percent_of_their_mean_size": 5.0}}}]}